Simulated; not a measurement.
{"formula": "Y3Fe5O12", "space_group": "Ia-3d", "property": "the gap and the moments in a hybrid functional", "method": {"name": "a hybrid functional, starting from the crystal as relaxed in r²SCAN+U (U = 2.5 eV on Fe)", "program": "dft", "settings": {"hybrid": "r2SCAN0"}, "run_in": "r²SCAN0", "as_run": ["The DFT code calculated the crystal as relaxed in r²SCAN+U, with no atom moved and in its magnetic order, in r²SCAN0, which has 25% exact exchange at every range, with the rest of exchange and correlation from r²SCAN."], "in_general": "Bands and any moments are made self-consistent in the hybrid from the ground state's magnetic order, with atoms held and without spin–orbit coupling. The less a crystal screens, the more exact exchange it needs. In our tests against 125 nonmagnetic solids' measured gaps, HSE06 was mostly nearer where PBE0 gave under 5 eV, which averaged 0.5 too wide. PBE0 was nearer above. Beyond 6.5 eV both fell short. The DFT code gives the levels and the moments, and our own scripts find the band edges among them."}, "notes": ["The DFT code calculated the crystal as relaxed in r²SCAN+U, with no atom moved and in its magnetic order, in r²SCAN0, which has 25% exact exchange at every range, with the rest of exchange and correlation from r²SCAN."], "structure": {"cell": {"a": 12.394}, "sites": [["Y", "24c", 0.125, 0, 0.25], ["Fe", "16a", 0, 0, 0], ["Fe", "24d", 0.375, 0, 0.25], ["O", "96h", 0.0268, 0.0568, 0.6507]], "relaxed_in": "r²SCAN+U (U = 2.5 eV on Fe)", "starting_structure": "a measured one from the Crystallography Open Database"}, "values": {"band_gap_by_r²SCAN0_in_eV": 4.57}, "notes_on_the_results": {"notes": ["Band gap (r²SCAN0): 4.57 eV, from the top of the valence bands at Γ in the majority spin to the bottom of the conduction bands at Γ in the other. The least direct gap within one spin is 4.68 eV, at Γ. r²SCAN+U's own gap is 2.24 eV, and its least direct gap within one spin is 2.35 eV.", "Moments in r²SCAN0: Fe1 4.12 (3.98 before), Fe2 3.85 (3.71 before) μB, with a net moment of 5.00 μB per formula unit."]}, "run_times": {"this_calculation": ["r²SCAN0 single point (80 atoms, 2×2×2 k-mesh, spin-polarised): 8.7 min on 32 vCPUs (AMD EPYC)."]}}